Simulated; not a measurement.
{"formula": "BaCaNiF7", "space_group": "P2_1/c", "property": "band gap", "method": {"name": "HSE06, without phonons or spin–orbit coupling", "program": "dft", "known_error": "In our tests on 44 magnetic insulators of 3d metals, HSE06 missed the measured gap, mostly an edge of absorption, by 0.7 eV on average, and was usually too wide."}, "notes": ["Excitations within a partly filled d shell can absorb light far below this gap.", "Coordinates of k are in the reciprocal axes of the conventional cell.", "The remaining notes are on the crystal's structure and ground state.", "r²SCAN+U can choose the wrong magnetic order, or give one to a crystal that really has none."], "caution": "The crystal's structure or ground state is in some doubt; see the notes after the results.", "structure": {"cell": {"a": 5.556, "b": 10.859, "c": 9.206, "beta": 93.34}, "sites": [["Ba", "4e", 0.2237, 0.1565, 0.475], ["Ca", "4e", 0.2312, 0.575, 0.3677], ["Ni", "4e", 0.3064, 0.6584, 0.7017], ["F", "4e", 0.0256, 0.7429, 0.7839], ["F", "4e", 0.1247, 0.5227, 0.1433], ["F", "4e", 0.132, 0.5304, 0.613], ["F", "4e", 0.2347, 0.7448, 0.5407], ["F", "4e", 0.3878, 0.5639, 0.855], ["F", "4e", 0.4188, 0.1044, 0.9118], ["F", "4e", 0.5027, 0.7138, 0.2788]], "relaxed_in": "r²SCAN+U (U = 2.4 eV on Ni)", "starting_structure": "a calculated one from the Alexandria database"}, "values": {"band_gap_eV": 3.33, "gap_type": "direct", "valence_top_at": "zone-boundary point k = (0, 0.5, 0)", "conduction_bottom_at": "zone-boundary point k = (0, 0.5, 0)", "least_direct_gap_eV": 3.33, "sizes_of_the_largest_moments_within_atomic_spheres_μB": {"Ni": 0.85}}, "ground_state": {"method": "r²SCAN+U", "program": "dft", "energy_above_hull_meV_per_atom": 40, "band_gap_eV": 1.49, "magnetic_order": "antiferromagnetic", "kind_of_order_is_decided_in_this_method": false}, "notes_on_the_results": {"notes": ["The valence bands are as high at a point near k = (0.08, 0.33, 0.33), to within 0.01 eV.", "The remaining notes are on the crystal's structure and ground state.", "The magnetic order is undecided, since the lowest states are too close to rank with confidence."]}, "run_times": {"this_property": ["HSE06 single point with band energies (40 atoms, 16 k-points, bands at 6 k-points, spin-polarised): 2.8 min on 32 vCPUs (Intel Xeon)."]}}